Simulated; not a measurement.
{"formula": "Sr5Ca2Sn3N2", "space_group": "Cmmm", "property": "optical response and colour of a metal", "method": {"name": "r²SCAN", "program": "dft", "known_error": "In our tests on 21 metals, its reflectance near 633 nm missed the measured one by 4 percentage points in the median, but by 19 to 28 in copper, TiN and AuAl₂, and in an earlier test by 38 in VN."}, "notes": ["The spectrum is that of independent particles, without local fields or spin–orbit coupling. The free electrons' damping isn't calculated, but taken as 0.1 eV. The transitions between bands are smeared by 0.1 eV, and their lifetimes, which would smooth peaks and dips, are left out.", "A reflectance is a flat surface's at normal incidence, and the colour is that of its mirror reflection in daylight. They and ε are means over polarisations. The film is free-standing and has that mean ε, and the sunlight is AM1.5G. The sphere is far smaller than the wavelength, and a value for a range is a mean over photon energy."], "caution": "Some of these results are doubtful; see the notes after them.", "structure": {"cell": {"a": 4.876, "b": 25.664, "c": 5.291}, "sites": [["Sr", "2a", 0, 0, 0], ["Sr", "4i", 0, 0.198, 0], ["Sr", "4j", 0, 0.0965, 0.5], ["Ca", "4i", 0, 0.4036, 0], ["Sn", "2c", 0.5, 0, 0.5], ["Sn", "4j", 0, 0.2887, 0.5], ["N", "4i", 0, 0.1038, 0]], "relaxed_in": "r²SCAN", "starting_structure": "a calculated one from the Open Quantum Materials Database"}, "values": {"unscreened_plasma_energy_of_free_electrons_eV": null, "polarisation_of_plasmon_and_onset": "none, as they are those of the mean ε", "lowest_plasmon_eV": null, "interband_onset_eV": null, "reflectance_percent": {"450 nm": 39, "550 nm": 39, "633 nm": 37, "650 nm": 37}, "permittivity_at_633_nm": {"ε1": 9.9, "ε2": 10}, "interband_ε2": {"0.5 eV": 6.4, "0.75 eV": 4.3, "1 eV": 5.6, "1.25 eV": 6.7, "1.5 eV": 9.5, "2 eV": 11, "3 eV": 14, "5 eV": 5.1}, "colour_CIELAB": {"L*": 69, "a*": -1, "b*": 0, "C*": 1}, "sunlight_absorbed_by_an_opaque_piece_percent": 62, "daylight_through_a_10_nm_film_percent": 35, "width_of_hyperbolic_range_eV": 0.0, "absorption_of_a_small_sphere_in_water_um2_per_um3": {"400 to 700 nm": 12, "700 to 1350 nm": 3.4}, "mean_interband_ε2_from_800_to_2500_nm": 6.0}, "ground_state": {"method": "r²SCAN", "program": "dft", "energy_above_hull_meV_per_atom": 5, "magnetic_order": "none"}, "notes_on_the_results": {"notes": ["In this method it is a semimetal, whose few free carriers depend on how the Fermi level is smeared. Their plasma energy comes out about 1.2 eV (1.6 along a, 0.5 along b and 1.2 along c), which is too rough to count as a value, and the plasmon gets none either.", "Up to 8 eV, the mean ε₂ of the transitions between bands has local peaks of 13 at 2.2 eV, 14 at 3.1 eV and 3.1 at 7.7 eV. It is already over 1 at 0.3 eV, the lowest energy that is looked at, so no onset is given.", "At 633 nm, depending on the polarisation, it reflects 41% along a, 39% along b and 32% along c, a contrast of 8 points by the unrounded values.", "The absorption of a small sphere of it in water has no strong, clear peak between 0.5 and 5 eV, but rises to 95 μm² per μm³ by 5 eV. The sphere's plasmon needs ε₁ near −3.5 and a small ε₂.", "From 3.22 eV to 4.03 eV, ε₁ is negative for one polarisation and positive for another, and that is the widest of several such stretches. But to count as hyperbolic it has to be larger in size than ε₂ in both, and no such range is 0.05 eV wide. Within that stretch it comes nearest at 3.48 eV, where ε is 0.55 + 9.8i along a, −4.0 + 13i along b and 4.0 + 13i along c.", "The remaining notes are on the crystal's structure and ground state.", "The ground state's bands, in r²SCAN, touch or overlap only slightly, and that functional can close a real gap."]}, "run_times": {"this_property": ["r²SCAN single point with independent-particle optics (12 atoms, 216 k-points, 126 empty bands): 68 min on 4 vCPUs (AMD EPYC)."]}}